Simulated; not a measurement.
{"formula": "ZrTiMoO6", "space_group": "Pc", "property": "band gap", "method": {"name": "HSE06, without phonons or spin–orbit coupling", "program": "dft", "known_error": "In our one test on a magnet of a 4d or 5d metal HSE06's gap was about 2 eV wider than the measured one, and in 44 magnetic insulators of 3d metals it missed by 0.7 eV on average."}, "notes": ["An atomic sphere holds only a third to three quarters of a 4d or 5d ion's spin.", "Coordinates of k are in the reciprocal axes of the conventional cell.", "The remaining notes are on the crystal's structure and ground state.", "The gap in r²SCAN+U may be too narrow, but a U on Mo or W can also open a gap in a crystal that is really a metal.", "r²SCAN+U can choose the wrong magnetic order, or give one to a crystal that really has none.", "With a U, an order of the d orbitals can distort a crystal far more than it really does."], "caution": "Some of these results are doubtful; see the notes after them.", "values": {"band_gap_eV": 1.34, "gap_type": "direct", "valence_top_at": "zone-boundary point k = (0.5, 0, 0)", "conduction_bottom_at": "zone-boundary point k = (0.5, 0, 0)", "least_direct_gap_eV": 1.34, "sizes_of_the_largest_moments_within_atomic_spheres_μB": {"Mo": 1.08}}, "structure": {"cell": {"a": 4.721, "b": 4.727, "c": 10.459, "beta": 116.15}, "sites": [["Zr", "2a", 0, 0.2488, 0], ["Ti", "2a", 0.3245, 0.2521, 0.3345], ["Mo", "2a", 0.6658, 0.2478, 0.6679], ["O", "2a", 0.0399, 0.0386, 0.8341], ["O", "2a", 0.3046, 0.4444, 0.4929], ["O", "2a", 0.3718, 0.0534, 0.1754], ["O", "2a", 0.6278, 0.4473, 0.8291], ["O", "2a", 0.6852, 0.069, 0.4979], ["O", "2a", 0.979, 0.447, 0.1764]], "relaxed_in": "r²SCAN+U (U = 1.4 eV on Ti and 2.7 eV on Mo)", "starting_structure": "a calculated one from the Alexandria database"}, "ground_state": {"method": "r²SCAN+U", "program": "dft", "energy_above_hull_meV_per_atom": 61, "band_gap_eV": 1.15, "magnetic_order": "ferromagnetic", "kind_of_order_is_decided_in_this_method": false}, "notes_on_the_results": {"notes": ["Both edges belong to the majority spin.", "HSE06 can hold up moments and open a false gap in a compound of a 4d or 5d metal that is really a metal, as many ruthenates and molybdates are.", "The remaining notes are on the crystal's structure and ground state.", "The crystal's relaxation began in space group P4_2nm with 18 atoms in the primitive cell, and didn't keep that symmetry.", "The gap depends on the magnetic order: on the k-points of the final runs in r²SCAN+U, an order with opposed spins at +1.4 meV per Mo has a gap about 0.4 eV wider than the given order's."]}, "run_times": {"this_property": ["HSE06 single point with band energies, 2 runs (18 atoms, 36 k-points, bands at 5 k-points, spin-polarised): 60 to 61 s each on 16 vCPUs (AMD EPYC).", "PBEsol+U single point, 2 runs (18 atoms, 12 k-points, spin-polarised): 9 to 10 s each on 4 vCPUs (AMD EPYC).", "PBEsol+U search for the lowest filling of the orbitals (18 atoms, 12 k-points, spin-polarised, light settings): 40 s on 4 vCPUs (AMD EPYC).", "Together these used 36 vCPU-minutes."]}}